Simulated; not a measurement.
{"formula": "PdCrO2", "space_group": "R-3m", "property": "altermagnetism and spin splitting", "method": {"name": "r²SCAN+U (U = 1 eV on Cr)", "program": "dft", "known_error": "Its classing of a given order agreed with a second analysis for all 137 antiferromagnets in our tests, so it is as sure as the calculated order and structure."}, "notes": ["These values belong to the calculated collinear order, which may well not be the real one, and another order would have others.", "The remaining notes are on the crystal's structure and ground state.", "A non-collinear magnetic order, of which none was calculated, may be lower.", "r²SCAN+U can choose the wrong magnetic order, or give one to a crystal that really has none."], "caution": "The crystal's structure or ground state is in some doubt; see the notes after the results.", "structure": {"cell": {"a": 2.929, "c": 18.145}, "sites": [["Pd", "3a", 0, 0, 0], ["Cr", "3b", 0, 0, 0.5], ["O", "6c", 0, 0, 0.1106]], "relaxed_in": "r²SCAN+U (U = 1 eV on Cr)", "starting_structure": "a calculated one from the Materials Project"}, "values": {"is_altermagnet": false, "largest_spin_moment_within_a_sphere_μB": 2.39}, "measured": ["Measured: ordered moment 2.2 μB (for Cr, at 2 K, by neutron diffraction, on a single crystal).", "Measured: ordered moment 2.2 μB (delafossite, single crystal, for Cr, 2 K, single-crystal neutron diffraction)."], "ground_state": {"method": "r²SCAN+U", "program": "dft", "energy_above_hull_meV_per_atom": 0, "magnetic_order": "antiferromagnetic"}, "notes_on_the_results": {"notes": ["In the calculated order, spins are opposed in 2/3 of the Cr–Cr pairs at 2.93 Å. The real crystal's pattern can be another.", "It isn't an altermagnet, since a translation takes one spin's atoms to the other's, which makes the two spins' bands the same at every k-point. None of the orders that were searched is one.", "The remaining notes are on the crystal's structure and ground state.", "In its magnetic order, a distortion strains the crystal by up to 0.4% and shifts atoms by up to 0.02 Å, which is averaged out in the structure that is given.", "The crystal comes out as a metal with its U, which suits insulators: a U favours moments, and an order of charges or orbitals that would open a gap can be missed."]}}